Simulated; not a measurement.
{"formula": "KLiZrSe3", "space_group": "P2_1/m", "property": "electric field gradients and quadrupole couplings", "method": {"name": "r²SCAN+rVV10", "program": "dft", "known_error": "In our tests on 74 crystals, 83 quadrupole couplings of various elements lay typically 10% from the measured ones, and within 25% four times in five, though small ones can be far off."}, "notes": ["The gradients are for atoms at rest. Vzz is the tensor's principal value of largest size. A coupling is the size of eQVzz/h, for the isotope's tabulated quadrupole moment Q (Stone, IAEA, INDC(NDS)-0833, 2021). A site's number counts its element's sites in the structure's order.", "The remaining notes are on the crystal's structure and ground state.", "The gap in r²SCAN+rVV10 is typically 20 to 30% too narrow, by our tests."], "caution": "Some of these results are doubtful; see the notes after them.", "values": {"sites": {"K": {"Vzz_1e21_V_per_m2": -0.83, "asymmetry": 0.24, "isotope": "39K", "quadrupole_coupling_size_MHz": 1.21, "highest_NQR_line_MHz": 0.612}, "Li": {"Vzz_1e21_V_per_m2": 0.028, "asymmetry": 0.02, "Vzz_axis": "at 35° to its shortest bond (to Se)", "isotope": "7Li", "quadrupole_coupling_size_MHz": 0.027, "highest_NQR_line_MHz": 0.014}, "Zr": {"Vzz_1e21_V_per_m2": -3.22, "asymmetry": 0.26, "isotope": "91Zr", "quadrupole_coupling_size_MHz": 13.7, "highest_NQR_line_MHz": 4.06}, "Se1": {"Vzz_1e21_V_per_m2": -3.27, "asymmetry": 0.9}, "Se2": {"Vzz_1e21_V_per_m2": 3.03, "asymmetry": 0.64}, "Se3": {"Vzz_1e21_V_per_m2": 3.0, "asymmetry": 0.7}}}, "structure": {"cell": {"a": 8.711, "b": 3.969, "c": 9.328, "beta": 107.99}, "sites": [["K", "2e", 0.2138, 0.25, 0.256], ["Li", "2e", 0.0776, 0.25, 0.5995], ["Zr", "2e", 0.6791, 0.25, 0.1581], ["Se", "2e", 0.1236, 0.25, 0.8751], ["Se", "2e", 0.5392, 0.25, 0.8467], ["Se", "2e", 0.7763, 0.25, 0.4512]], "relaxed_in": "r²SCAN+rVV10", "starting_structure": "a calculated one from the Alexandria database"}, "ground_state": {"method": "r²SCAN+rVV10", "program": "dft", "energy_above_hull_meV_per_atom": 11, "magnetic_order": "none"}, "notes_on_the_results": {"notes": ["Where the asymmetry is near 1, Vzz's sign and axis say little."]}, "run_times": {"this_property": ["r²SCAN+rVV10 single point with electric field gradients (12 atoms, 120 k-points): 13 s on 16 vCPUs (Intel Xeon)."]}}